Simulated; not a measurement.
{"formula": "VMnAs2", "space_group": "P-3m1", "property": "a calculation that gave no result", "of": {"calculation": "magnetocrystalline anisotropy", "settings": {"functional": "r2SCAN", "self-consistent": false}}, "method": {"name": "magnetocrystalline anisotropy, for the crystal as relaxed in r²SCAN", "program": "dft"}, "notes": ["The remaining notes are on the crystal's structure and ground state.", "r²SCAN can give a metal moments that are too large, or that the real one lacks, and can choose the wrong order."], "caution": "The crystal's structure or ground state is in some doubt; see the notes after the results.", "structure": {"cell": {"a": 3.627, "c": 5.856}, "sites": [["V", "1a", 0, 0, 0], ["Mn", "1b", 0, 0, 0.5], ["As", "2d", "1/3", "2/3", 0.2517]], "relaxed_in": "r²SCAN", "starting_structure": "a calculated one from the Alexandria database"}, "ground_state": {"method": "r²SCAN", "program": "dft", "energy_above_hull_meV_per_atom": 22, "magnetic_order": "ferrimagnetic"}, "notes_on_the_results": {"notes": ["The anisotropy is not settled, since the spins' response to spin–orbit coupling comes out unstable. An unstable response may be the method's fault, or the calculated collinear order may be no minimum.", "The remaining notes are on the crystal's structure and ground state.", "Another structure of this formula, one built by analogy with a form of TcMnAs₂, in space group Pnnm, lies 13 meV per atom below the crystal.", "In its magnetic order, a distortion shifts atoms by up to 0.01 Å, which is averaged out in the structure that is given."]}, "run_times": {"this_calculation": ["r²SCAN single point with force-theorem magnetic anisotropy, stopped by an error, 3 runs (16 atoms, 175 k-points, spin-polarised): 57 s to 1.9 min each on 16 vCPUs (AMD EPYC), summing to 3.9 min."]}}